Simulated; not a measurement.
{"formula": "Sr2Cu2CoO2Se2", "space_group": "I4/mmm", "property": "lattice thermal conductivity", "of": {"temperature_K": 300}, "method": {"name": "the phonons' Boltzmann equation with three-phonon, four-phonon and isotope scattering but none by spins, and wave-like tunnelling between branches, on forces from r²SCAN", "program": "The DFT code, phono3py 4.13 and FourPhonon 1.3, with our own scripts for the force constants", "known_error": "In our tests near 300 K, some in PBEsol, crystals that were too anharmonic for this method or had imaginary modes came out at 0.3 to 4 times the measured value."}, "notes": ["Wavevectors q are in the reciprocal axes of the conventional cell.", "The remaining notes are on the crystal's structure and ground state.", "r²SCAN can choose the wrong magnetic order, or give one to a crystal that really has none."], "caution": "Some of these results are doubtful; see the notes after them.", "values": {"conductivity_W_per_m_K": null}, "structure": {"cell": {"a": 4.031, "c": 18.382}, "sites": [["Sr", "4e", 0, 0, 0.4119], ["Cu", "4d", 0, 0.5, 0.25], ["Co", "2a", 0, 0, 0], ["O", "4c", 0, 0.5, 0], ["Se", "4e", 0, 0, 0.1689]], "relaxed_in": "r²SCAN", "starting_structure": "a measured one from the Crystallography Open Database"}, "ground_state": {"method": "r²SCAN", "program": "dft", "energy_above_hull_meV_per_atom": 36, "magnetic_order": "antiferromagnetic"}, "notes_on_the_results": {"notes": ["The conductivity isn't settled, since at 300 K the calculated widths of its phonons are on average 15.3% of their frequencies, counting none as over 100%, and we trust this perturbation theory only up to 8%. Without four-phonon scattering, whose calculated rates are unsure once they are so high, the mean width would be 8.0%. The fitted force constants give no imaginary phonon.", "The solution itself came to 1.07 W/(m K), as a mean over directions. That and the figures below may be far off, and count as no values. In our tests, crystals that were too anharmonic mostly came out at 0.4 to 0.9 times their measured conductivities, but CuI at 4 times. The force constants were fitted to the forces in 46 randomly displaced supercells, with Born charges found by perturbation theory with PBEsol+U, on the crystal as relaxed in that, with a U of 3.32 eV on Co.", "By direction, the solution came to 1.42 W/(m K) in the plane of a and b, and 0.37 along c.", "The forces are those of the antiferromagnetic state that was calculated, at 0 K. Its spins then have less symmetry than the crystal, so the fit averages the force constants over their domains, and misses the harmonic forces by 5.6%. Heat that the spins carry is left out, and so is their scattering of phonons. That scattering would lower the lattice's part, above all where the spins are disordered. In our test at 300 K, MnF₂, MnO and MnTe, and NiO and Fe₂O₃ with a U, came out at 0.7 to 1.4 times their measured conductivities, but Cr₂O₃ at 3.4 times.", "The heat capacity is 2.31 MJ/(m³ K). In displacements as large as classical thermal motion's, the cubic forces are 23% of the harmonic ones. The strongest bonds set that figure, which says little of a loosely held atom. Over all the modes, most of which carry little heat, the phonons' widths are on average 15.3% of their frequencies, and would be 8.0% without four-phonon scattering. Four-phonon collisions make 20% of the scattering of those that carry the heat.", "Half of the heat is carried by phonons below 189 cm⁻¹, and nine tenths below 405, in a spectrum that reaches 558. Half is carried by free paths of over 1.3 nm, in modes that hold 8.3% of the heat capacity. Half is carried by phonons that are faster than 2.4 km/s, and half by those that live longer than 0.74 ps. These medians follow whichever modes still carry the heat, so more scattering can raise them. Those figures are of the mean over directions. In the worst one, half of the heat is carried by modes that hold 0.06% of the heat capacity, and the carriers' velocities have a median component that way of 1.8 km/s, and their lifetimes a median of 4.3 ps. In the best, those are 4.3%, 2.0 km/s and 0.72 ps.", "By frequency, in steps of 50 cm⁻¹ from zero, the shares of the heat are 20, 10, 16, 5, 20, 8, 5, 6 and 6%, with 4% above 450. By branch, counted from the lowest at each wavevector, the first 6 carry 6, 10, 6, 1, 1 and 1%, and the other 21 together 75%.", "These are the 8 modes with the largest shares of the heat on this mesh of 1,014 wavevectors, each with its number of equivalent wavevectors, its frequency, speed and lifetime, and their joint share: branch 2 at q = (1/13, 0, 0), ×4, 17 cm⁻¹, 2.5 km/s, 18 ps, 2.9%; branch 3 at q = (0, 0, 1/3), ×2, 22 cm⁻¹, 3.6 km/s, 14 ps, 2.1%; branch 2 at q = (1/13, 1/13, 0), ×4, 24 cm⁻¹, 2.7 km/s, 9.9 ps, 1.5%; branch 1 at q = (1/13, 0, 1/3), ×8, 19 cm⁻¹, 2.0 km/s, 8.7 ps, 1.4%; branch 3 at q = (1/13, 0, 0), ×4, 32 cm⁻¹, 4.7 km/s, 1.7 ps, 1.0%; branch 1 at q = (1/13, 0, 0), ×4, 14 cm⁻¹, 2.4 km/s, 6.5 ps, 0.9%; branch 2 at q = (1/13, 0, 1/3), ×8, 22 cm⁻¹, 2.3 km/s, 3.9 ps, 0.8%; branch 20 at q = (6/13, 2/13, 2/3), ×16, 206 cm⁻¹, 3.2 km/s, 1.4 ps, 0.8%. The modes nearest Γ also stand for the longer waves that the mesh misses, so their shares, and those of the lowest frequencies, depend on the mesh. The four-phonon rates are sampled at random, so the lifetime and share of a mode that is scattered mostly that way can be far off.", "It would be 39% higher without four-phonon scattering, the same with one isotope of each element, and the same by relaxation times, which treat every collision as resisting the flow. Tunnelling between modes gives 23% of it, or 0.25 W/(m K), which is left out of the shares of the heat above. Our own correction for the longest sound waves, which phono3py's mesh samples poorly, gives 4% of the conductivity. In grains of 100 nm, whose walls scatter every phonon, it is 1.03 W/(m K), or 96% as much. Of the heat in those grains, tunnelling aside, half is carried below 200 cm⁻¹ and nine tenths below 405, and the lowest three branches carry 19%. With the bulk crystal's tunnelling, the conductivity within such a grain is 1.38 W/(m K) along a, 1.38 along b and 0.34 along c. Tunnelling isn't calculated again for the mean values without four-phonon scattering, with one isotope of each element and in grains, but is held at 0.25 W/(m K).", "By the fitted force constants, the lowest optical mode at Γ is 43 cm⁻¹, moving the atoms mostly perpendicular to c, with 64% of its kinetic energy on Cu and 30% on Se; and the lowest mode of the waves that double the cell, at the zone-boundary point q = (0, 0, 1), is 32 cm⁻¹, moving the atoms mostly perpendicular to c, with 37% of its kinetic energy on Cu, 27% on Se and 24% on Sr. Under 40 cm⁻¹ the fit can be off by tens of cm⁻¹, and can hide a weak instability.", "At 300 K its phonons are strongly damped. Heat then also shifts their frequencies, which is left out, and can change the value by a third or more.", "A separate calculation of its harmonic spectrum, by frozen waves, found no imaginary mode at its own wavevectors.", "The remaining notes are on the crystal's structure and ground state.", "Without a U, the gap in r²SCAN of a compound with moments on an open d shell can be several times too narrow."]}, "run_times": {"this_property": ["Drawing of randomly displaced supercells: 1 s on 4 vCPUs (AMD EPYC).", "r²SCAN single point, 50 runs (spin-polarised): from 3.0 min (54 atoms, 2×2×2 k-mesh) to 27 min (90 atoms, 16 k-points) on 16 vCPUs (AMD EPYC), summing to 9.5 h.", "PBEsol+U single point, 4 runs (18 atoms, spin-polarised): from 9 s (24 k-points, light settings) to 15 s (36 k-points) on 4 vCPUs (AMD EPYC), summing to 45 s.", "PBEsol+U single point, 2 runs (18 atoms, spin-polarised): 20 s (160 k-points) and 31 s (192 k-points) on 16 vCPUs (AMD EPYC).", "PBEsol+U search for the lowest filling of the orbitals, 2 runs (18 atoms, 15 k-points, spin-polarised, light settings): 5 to 55 s each on 4 vCPUs (AMD EPYC).", "PBEsol+U relaxation (18 atoms, 75 k-points, spin-polarised, 6 steps): 24 s on 16 vCPUs (AMD EPYC).", "PBEsol+U single point with band energies, 2 runs (18 atoms, 160 k-points, spin-polarised): 20 s (bands at 4 k-points) and 38 s (bands at 99 k-points) on 16 vCPUs (AMD EPYC).", "PBEsol+U DFPT permittivity and Born charges with their ground state, 2 runs (18 atoms, spin-polarised): 12 min (72 k-points, 576-point k-mesh for the field's response in a reduced basis) and 24 min (288 k-points, 672-point k-mesh for the field's response in a reduced basis) on 32 vCPUs (Intel Xeon).", "phono3py and FourPhonon, phonon Boltzmann transport with three-phonon scattering and randomly sampled four-phonon processes, after a fit of force constants to given forces (9 atoms, 1,014 three-phonon q-points): 3.5 min on 16 vCPUs (Intel Xeon).", "Together these used 173 vCPU-hours."]}}